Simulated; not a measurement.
{"formula": "Zn0.5Mg0.5GeP2", "space_group": "I-42d", "property": "random alloy", "of": {"alloy": "Zn1-xMgxGeP2", "x": 0.5}, "method": {"name": "r²SCAN on a special quasirandom cell of 128 atoms, at 0 K and without the entropy of mixing; the gap is HSE06's without spin–orbit coupling, self-consistent on one k-point, plus what a dense mesh adds in the end members, and with degenerate band edges averaged", "program": "The DFT code, and icet 4.0 for the arrangement", "known_error": "In our tests on 14 alloys of tetrahedral semiconductors, the gap (with spin–orbit coupling, where that was calculated) was on average 0.2 eV narrower than the measured one (mostly at low temperature); outside the nitrides the bowing was on average 0.1 eV off, and usually too small; and six alloys' interaction parameters lay on average 0.03 eV from those fitted to phase diagrams, usually above."}, "notes": ["The distances are means over each shared site's 4 nearest atoms.", "The formation energy is relative to hcp Mg, hcp Zn, diamond Ge and black P (measured enthalpies usually start from red P or else from white P, which lies higher).", "Coordinates of k are in the reciprocal axes of the conventional cell."], "caution": "Some of these results are doubtful; see the notes after them.", "structure": {"cell": {"a": 5.59, "c": 10.74}, "sites": [[{"Zn": 0.5, "Mg": 0.5}, "4a", 0, 0, 0], ["Ge", "4b", 0, 0, 0.5], ["P", "8d", 0.2672, 0.25, 0.125]], "relaxed_in": "r²SCAN", "starting_structure": "one between the relaxed ZnGeP2 and MgGeP2, both begun in the structure of ZnGeP2, which is a measured one from the Crystallography Open Database"}, "values": {"band_gap_eV": 2.05, "band_gap_with_spin_orbit_eV": 2.04, "gap_type": null, "valence_top_at": "Γ", "conduction_bottom_at": "near k = (0.14, 0, 1)", "least_direct_gap_eV": 2.07, "gaps_to_the_conduction_edge_at_other_points_eV": {"zone-boundary point k = (0.5, 0.5, 0)": 2.2}, "bowing_at_this_x_eV": -0.03, "end_members_gaps_in_this_structure_eV": {"ZnGeP2": 1.89, "MgGeP2": 2.11}, "mixing_energy_meV_per_atom": 11.5, "interaction_parameter_eV_per_shared_site": 0.183, "formation_energy_eV_per_atom": -0.334, "density_g_per_cm3": 3.55, "volume_Å3_per_atom": 20.97, "volume_above_vegards_law_percent": 0.0, "mean_nearest_neighbour_distances_Å": {"Zn–P": 2.39, "Mg–P": 2.5}}, "ground_state": {"method": "r²SCAN", "program": "dft", "energy_above_hull_meV_per_atom": 13}, "notes_on_the_results": {"notes": ["The direct and indirect gaps are too close to tell which is the smaller.", "The bowing is of the gap from Γ to near k = (0.14, 0, 1), which is 1.89 eV in ZnGeP2 and 2.20 in MgGeP2.", "The structure is the supercell's average, in ZnGeP2's symmetry, and the atoms lie up to 0.15 Å from its sites. A learned potential took the relaxation's first steps, and DFT finished it."]}, "run_times": {"this_property": ["r²SCAN single point, 2 runs (8 atoms): 4 s (75 k-points, spin-polarised) and 7 s (245 k-points) on 4 vCPUs.", "r²SCAN relaxation (8 atoms, 75 k-points, 4 steps): 6 s on 4 vCPUs (AMD EPYC 9R45).", "r²SCAN single point with band energies, 2 runs (8 atoms, 75 k-points): 4 s (bands at 16 k-points) and 11 s (bands at 62 k-points) on 4 vCPUs (AMD EPYC).", "The learned potential PET-MAD, first guess at the structure, which DFT may not use (8 atoms): 10 s on 4 vCPUs (AMD EPYC).", "r²SCAN single point, 5 runs (8 atoms): from 5 s to 12 s (both of those: 128 k-points) on 4 vCPUs (AMD EPYC), summing to 35 s.", "r²SCAN relaxation, 2 runs (8 atoms, 5 steps): 5 s (32 k-points) and 6 s (75 k-points) on 4 vCPUs (AMD EPYC).", "r²SCAN relaxation (128 atoms, 2×2×2 k-mesh, 5 steps): 2.6 min on 16 vCPUs (Intel Xeon).", "r²SCAN single point with band energies, 4 runs (8 atoms): from 3 s (16 k-points, bands at 3 k-points) to 5 s (75 k-points, bands at 38 k-points) on 4 vCPUs (AMD EPYC), summing to 15 s.", "r²SCAN single point with band energies (128 atoms, 1 k-point, bands at 6 k-points): 46 s on 16 vCPUs (AMD EPYC).", "The learned potential PET-MAD, relaxations of the shaken end members, with the choice of their supercell (128 atoms): 58 s on 4 vCPUs (AMD EPYC).", "HSE06 single point with band energies, 4 runs (8 atoms, bands at 3 k-points): from 8 s (75 k-points) to 25 s (5×5×5 k-mesh) on 16 vCPUs, summing to 59 s.", "icet and the learned potential PET-MAD, search for a special quasirandom structure, and its relaxation to start DFT from (128 atoms): 62 s on 4 vCPUs (Intel Xeon).", "r²SCAN+SOC single point with band energies, 2 runs (8 atoms, 16 k-points, bands at 3 k-points): 5 s each on 4 vCPUs (AMD EPYC).", "HSE06 single point with unfolded bands (128 atoms, 1 k-point, bands at 3 k-points): 50 min on 32 vCPUs (Intel Xeon).", "Together these used 28 vCPU-hours.", "Its runs, timed or not, include those on its pure end members."]}}